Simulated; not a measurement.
{"formula": "CaPdCuP2", "space_group": "I-4m2", "property": "electric field gradients and quadrupole couplings", "method": {"name": "r²SCAN", "program": "dft", "known_error": "In our tests on 74 crystals, 83 quadrupole couplings of various elements lay typically 10% from the measured ones, and within 25% four times in five, though small ones can be far off."}, "notes": ["The gradients are for atoms at rest. Vzz is the tensor's principal value of largest size. A coupling is the size of eQVzz/h, for the isotope's tabulated quadrupole moment Q (Stone, IAEA, INDC(NDS)-0833, 2021)."], "caution": "Some of these results are doubtful; see the notes after them.", "structure": {"cell": {"a": 4.043, "c": 9.82}, "sites": [["Ca", "2a", 0, 0, 0], ["Pd", "2c", 0, 0.5, 0.25], ["Cu", "2d", 0, 0.5, 0.75], ["P", "4e", 0, 0, 0.3872]], "relaxed_in": "r²SCAN", "starting_structure": "a calculated one from the Alexandria database"}, "values": {"sites": {"Ca": {"Vzz_1e21_V_per_m2": -0.48, "asymmetry": 0.0, "isotope": "43Ca", "quadrupole_coupling_size_MHz": 0.476, "highest_NQR_line_MHz": 0.102}, "Pd": {"Vzz_1e21_V_per_m2": null}, "Cu": {"Vzz_1e21_V_per_m2": 0.12, "asymmetry": 0.0, "Vzz_axis": "along c", "isotope": "63Cu", "quadrupole_coupling_size_MHz": 0.649, "highest_NQR_line_MHz": 0.324}, "P": {"Vzz_1e21_V_per_m2": 6.45, "asymmetry": 0.08}}}, "ground_state": {"method": "r²SCAN", "program": "dft", "energy_above_hull_meV_per_atom": 5, "magnetic_order": "none"}, "notes_on_the_results": {"notes": ["In 10²¹ V/m², Vzz comes out as −0.75 (asymmetry 0.00) at Pd. That isn't given as a value, since it's what is left of large parts that cancel, on which our codes have disagreed.", "At Cu, a coarser mesh of k-points changes the gradient by 5%.", "By Löwdin's projections, Cu's d orbitals hold 9.74 electrons, and dxy + dx²−y² − (dxz + dyz)/2 − dz² is +0.02, with z along the axis of Vzz. These counts move charge from anions to cations, so they compare only between sites with like neighbours, and to about 0.03 electron. A positive imbalance makes Vzz more positive, but uneven p orbitals, which aren't counted, often outweigh it.", "At Ca and P, a coarser mesh of k-points may change the gradient by up to a quarter, or by 0.04 × 10²¹ V/m² where it is small."]}, "run_times": {"this_property": ["r²SCAN single point with electric field gradients, 2 runs (5 atoms): 20 s (2,304 k-points) and 36 s (4,800 k-points) on 4 vCPUs (AMD EPYC).", "r²SCAN single point (5 atoms, 1,125 k-points): 17 s on 4 vCPUs (AMD EPYC).", "Together these used 4.9 vCPU-minutes."]}}